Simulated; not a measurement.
{"material": "a (001) superlattice of anatase TiO₂ and ZrO₂, with 3 and 1 planes of cations in turn, stress-free", "wanted": "its permittivity, soft modes and gap, as a capacitor's dielectric", "series": ["a (001) superlattice of anatase TiO₂ and another oxide, with 3 and 1 planes of cations in turn, stress-free: that oxide changes", "a (001) superlattice of anatase TiO₂ and ZrO₂, stress-free: the number of planes of each changes", "a (hkl) superlattice of anatase TiO₂ and ZrO₂, with 3 and 1 planes of cations in turn, stress-free: the layers' plane changes"], "method": "Plane-wave PAW DFT in VASP 6.6.1 (a patched build, r10), at 0 K and without spin, in a neutral periodic cell, Ti₆Zr₂O₁₆. It has a cutoff of 600 eV, mostly the GW potentials, a correction for Pulay stress, and 8 k-points, moved a quarter of a step off Γ. The learned potential PET-MAD searched for distortions from 34 shaken starts, and PBEsol relaxed its lowest minimum. Each functional relaxed the atoms and the lattice itself, and went on downhill wherever a vibration at Γ was unstable, alone or with a strain, whose stiffness was taken from the learned potential. So only distortions with this cell's period were tried. Force constants are by central differences: along all 69 directions in PBEsol, and along the soft and polar ones (15 in r²SCAN+rVV10 and 16 in the LDA) in the others, with PBEsol's between the rest. Optical permittivities and Born charges are by perturbation theory, which VASP doesn't have for meta-GGAs. So each permittivity that is labelled r²SCAN+rVV10 has that functional's structure and forces, but PBEsol's optical part and Born charges on that structure. For fields of 1 MV/cm, the atoms are relaxed at fixed strain under the field's forces on their zero-field Born charges, with the symmetry that the field leaves. Gaps are on a finer mesh through Γ. A hybrid's is for the r²SCAN+rVV10 structure, as PBEsol's gap there plus the hybrid's change from it on a coarse mesh. The dielectric-dependent hybrid is PBE0 with its share of exact exchange set to 1 over PBEsol's mean optical permittivity there.", "definitions": "Permittivities are relative and at fixed strain, for one domain with classical ions at 0 K, and have no part from moving walls, hopping defects or carriers. a, b and c are the conventional axes of the ideal anatase structure, as this cell deforms them. Where it shears them, values along a, b and c are along the three perpendicular directions that lie nearest to them. A mean is a third of the trace. A numerical range is for every force constant being 0.1 eV/Å² stiffer or softer, and a permittivity is given as over a value where a direction that carries a dipole is too flat to resolve. The permittivity between two fields is the change in electric displacement over the change in field, each applied to the relaxed cell. An axis's soft mode is the lowest transverse vibration that gives at least a tenth of the ions' permittivity along it, or else the one that gives most. Where several give about a tenth, a slight change in the forces can change which that is. A negative frequency is an imaginary one. A polar distortion is one that allows a polarisation which the ions on their ideal sites wouldn't, and may be only a dopant's off-centring. Shifts are from the nearest ideal sites, less the anions' mean shift. Their polarisation has no part from the electrons, and includes that of the atoms that move around a dopant or vacancy, which isn't ferroelectricity. Space groups hold within 0.012 Å, and coordinations are Hoppe's effective ones. A cell's framework is the bonds of the cations on Ti's sites, up to 1.3 times each one's mean length. The cell counts as its phase while it keeps most of the ideal framework's bonds, gains few others, and keeps roughly its shape, so it may be tilted, distorted, or rebuilt around a dopant.", "known_errors": ["Against measurements, where the first method is judged by marks that were set beforehand. In these checks alone, a cell with any polar distortion counts as having a 1/ε of 0, since none of the measured crystals is ferroelectric.", "1/ε of rutile, anatase, SnO₂ and GeO₂ at room temperature, in r²SCAN+rVV10, PBEsol and the LDA: 7 values are off by a mean 27%, 31% and 21%, or with signs −23%, −31% and −19% (mark 20%). That misses.", "1/ε of rutile, titanates and BaZrO₃ under 50 K, in r²SCAN+rVV10, PBEsol and the LDA: 6 values are off by a mean 32%, 49% and 31%, or with signs −27%, −49% and −2.7% (mark 20%). That misses.", "1/ε between undoped oxides or their axes, in r²SCAN+rVV10, PBEsol and the LDA: 20 changes are off by 23%, 24% and 26% of their mean size (mark 50%); the sign is right in 20, 20 and 20 of 20 (mark 80%). That passes. Scored again afterwards, with each polar cell's own permittivity: 20 changes are off by 24%, 26% and 26% of their mean size; the sign is right in 20, 19 and 20 of 20.", "SrTiO₃'s permittivity between ±1 MV/cm at room temperature, from a fit that is probably extrapolated, and which of two directions in rutile a field lowers more, in r²SCAN+rVV10, PBEsol and the LDA: 1 value is off by 39%, 54% and 17%, or with signs 39%, 54% and 17% (mark 30%); the sign is right in 1, 1 and 1 of 1 (mark 100%). That misses.", "Undoped oxides' soft modes at room temperature, in r²SCAN+rVV10, PBEsol and the LDA: 11 values are off by a mean 17%, 27% and 15%, or with signs −14%, −27% and −9% (mark 15%). That misses.", "Undoped oxides' lattice constants at room temperature, in r²SCAN+rVV10, PBEsol and the LDA: 12 values are off by a mean 0.2%, 0.3% and 1.2%, or with signs −0.2%, −0.3% and −1.2% (mark 0.5%). That passes.", "Undoped oxides' optical permittivity, which for the first method is PBEsol's on its structure, in r²SCAN+rVV10, PBEsol and the LDA: 7 values are off by a mean 15%, 16% and 15%, or with signs 15%, 16% and 15% (mark 10%). That misses.", "Undoped oxides' gaps, mostly optical ones, in HSE06, the dielectric-dependent hybrid, r²SCAN+rVV10, PBEsol and the LDA: 18 values are off by a mean 8%, 6%, 29%, 42% and 40%, or with signs −2.6%, 3.0%, −29%, −42% and −40% (mark 10%); 11 changes are off by 38%, 20%, 38%, 48% and 43% of their mean size (mark 50%); the sign is right in 10, 11, 10, 9 and 10 of 11 (mark 80%). That passes.", "No superlattice has a check against measurements.", "A ferroelectric cell's permittivity is that of one frozen domain. So a dopant or strain that makes it more polar can lower it here, and yet raise it at room temperature, by bringing the Curie point nearer. No such permittivity has a check against measurements.", "A finer k-mesh moved a soft mode's force constant by up to 0.1 eV/Å² in rutile, anatase and SrTiO₃, which is about 3% of a permittivity of 100, and 30% of one of 1,000. Equivalent axes can differ by as much. Four cases were repeated whole on finer meshes, which moved their gaps by under 1%.", "In the first 63 repeats in Quantum ESPRESSO, with other potentials, PBEsol's 1/ε differed by a median 3%. Soft crystals differed more: KTaO₃'s permittivity was about 330 here and 2,500 there, and BaO's 109 and 75.", "The learned potential slightly favours polar forms. Of the first 135 cells that were searched again from another seed, two ended lower, by 1 and 4 meV per formula unit. "], "doubts": ["Some of these results are doubtful; see the notes after them."], "static_permittivity_normal_to_the_layers": {"r²SCAN+rVV10": 23.8, "LDA": 23.2}, "static_permittivity_along_a_b_c": {"r²SCAN+rVV10": [58.0, 58.0, 23.9], "LDA": [114, 114, 23.2]}, "mean_static_permittivity": {"r²SCAN+rVV10": 46.7, "LDA": 83.5}, "principal_static_permittivities": {"r²SCAN+rVV10": [21.2, 55.1, 63.6], "LDA": [20.8, 110, 120]}, "optical_permittivity_along_a_b_c": {"LDA": [6.3, 6.3, 5.62]}, "normal to the layers": {"static_permittivity's_numerical_range": {"r²SCAN+rVV10": [23.6, 24.1], "LDA": [22.7, 24.0]}, "permittivity_between_fields_of_±1_MV_per_cm": {"r²SCAN+rVV10": 23.9, "LDA": 24.5}, "polarisation_gained_in_each_field_uC_per_cm2": {"r²SCAN+rVV10": [2.03, 2.03], "LDA": [2.08, 2.08]}, "energy_stored_in_each_field_J_per_cm3": {"r²SCAN+rVV10": [1.01, 1.01], "LDA": [1.03, 1.03]}}, "its_share_of_the_ions'_permittivity": {"r²SCAN+rVV10": [0.22, 0.22, 0.4], "LDA": [0.13, 0.13, 0.3]}, "gap_eV": {"r²SCAN+rVV10": 2.55, "LDA": 2.08, "HSE06": 3.71, "dielectric-dependent hybrid": 3.68}, "dielectric-dependent_hybrid's_share_of_exact_exchange": 0.168, "space_group": {"r²SCAN+rVV10": "C2, with a polar distortion", "PBEsol": "C2, with a polar distortion", "LDA": "P2_1, with a polar distortion"}, "a_b_c_A": {"r²SCAN+rVV10": [3.839, 3.839, 9.82], "LDA": [3.795, 3.795, 9.768]}, "angles_deg": {"r²SCAN+rVV10": [89.9, 90.1, 90.0], "LDA": [89.9, 90.1, 90.0]}, "volume_per_formula_unit_A3": {"r²SCAN+rVV10": 36.18, "LDA": 35.17}, "mean_polar_shift_of_Ti_along_a_b_c_A": {"r²SCAN+rVV10": [0.02, 0.02, 0.0], "LDA": [0.01, 0.01, 0.0]}, "polarisation_of_the_ions'_shifts_by_formal_charges_uC_per_cm2": {"r²SCAN+rVV10": 3.8, "LDA": 1.9}, "saddles_that_it_left": {"LDA": ["C2, with a vibration of 47i per cm, for a gain of 0.30 meV per formula unit"]}, "what_explains_them_in_r²SCAN+rVV10": {"by_element": {"Ti": {"mean_bond_A": 1.954, "shortest_bond_A": 1.87, "coordination": 5.9, "largest_shift_A": 0.17}, "Zr": {"mean_bond_A": 2.053, "shortest_bond_A": 2.013, "coordination": 5.7, "largest_shift_A": 0.0}, "O": {"largest_shift_A": 0.2}}, "framework's_bonds": {"ideal": 48, "lost": 0, "new": 0}, "valence_edge": {"over_the_mean_potential_at_the_oxygen_cores_eV": 122.29, "elements'_shares": {"O": 0.98}}, "conduction_edge": {"over_the_mean_potential_at_the_oxygen_cores_eV": 124.84, "elements'_shares": {"Ti": 0.96}}}, "changes": {"from": "anatase TiO₂, stress-free", "1000 over the mean static permittivity": {"r²SCAN+rVV10": 0.4, "LDA": -10.4, "methods_agree_on_the_sign": "no"}, "the gap, in eV": {"r²SCAN+rVV10": 0.0, "LDA": -0.03, "HSE06": 0.02, "dielectric-dependent hybrid": 0.18, "methods_agree_on_the_sign": "no"}}, "r²SCAN+rVV10_structure": {"cell_A": [[3.839, 3.839, 0.0], [3.839, -3.839, -0.01], [0.012, -0.012, -9.82]], "fractional_positions": {"Ti": "0.0102 0.4874 0.5145; 0.5102 0.9874 0.5145; 0.0102 0.0126 0.9855; 0.2411 0.7500 0.7500; 0.7411 0.2500 0.7500; 0.5102 0.5126 0.9855", "Zr": "0.2489 0.2500 0.2500; 0.7489 0.7500 0.2500", "O": "0.9983 0.4992 0.3119; 0.9993 0.4984 0.7132; 0.9993 0.0016 0.7868; 0.4983 0.9992 0.3119; 0.2486 0.2497 0.0262; 0.2486 0.2503 0.4738; 0.4993 0.9984 0.7132; 0.9983 0.0008 0.1881; 0.2487 0.7492 0.5502; 0.2487 0.7508 0.9498; 0.4993 0.5016 0.7868; 0.7487 0.2492 0.5502; 0.7486 0.7497 0.0262; 0.7486 0.7503 0.4738; 0.7487 0.2508 0.9498; 0.4983 0.5008 0.1881"}}, "notes_on_the_results": {"doubts": ["In r²SCAN+rVV10, PBEsol and the LDA the cell is polar, so its permittivity may be a frozen ferroelectric's, and far from that at room temperature.", "In r²SCAN+rVV10 a vibration is so flat that the space group, and the directions of any tilts or polarisation, aren't settled."]}, "run_times": ["a search with the learned potential PET-MAD (24 atoms): 97 s on 16 vCPUs (AMD EPYC).", "PBEsol relaxation in VASP, 2 runs (24 atoms): 152 to 173 s each on 16 vCPUs (AMD EPYC).", "PBEsol forces on displaced atoms in VASP, 2 runs (24 atoms): 1,011 to 1,106 s each on 16 vCPUs (AMD EPYC, Intel Xeon).", "r²SCAN+rVV10 relaxation in VASP (24 atoms): 1,226 s on 16 vCPUs (AMD EPYC).", "PBEsol permittivity and Born charges by perturbation theory in VASP, 2 runs (24 atoms): 795 to 1,343 s each on 16 vCPUs (AMD EPYC, Intel Xeon).", "r²SCAN+rVV10 forces on displaced atoms in VASP, 4 runs (24 atoms): 586 to 735 s each on 16 vCPUs (AMD EPYC).", "r²SCAN+rVV10 relaxation under constant forces in VASP (24 atoms): 934 s on 16 vCPUs (AMD EPYC).", "r²SCAN+rVV10 levels on a fine mesh in VASP (24 atoms): 621 s on 16 vCPUs (AMD EPYC).", "PBEsol relaxation under constant forces in VASP (24 atoms): 185 s on 16 vCPUs (AMD EPYC).", "PBEsol levels on a fine mesh in VASP, 2 runs (24 atoms): 255 to 316 s each on 16 vCPUs (AMD EPYC).", "LDA relaxation in VASP, 2 runs (24 atoms): 237 to 247 s each on 16 vCPUs (AMD EPYC).", "LDA forces on displaced atoms in VASP, 5 runs (24 atoms): 136 to 693 s each on 16 vCPUs (AMD EPYC).", "LDA permittivity and Born charges by perturbation theory in VASP (24 atoms): 744 s on 16 vCPUs (AMD EPYC).", "LDA relaxation under constant forces in VASP (24 atoms): 411 s on 16 vCPUs (AMD EPYC).", "LDA levels on a fine mesh in VASP (24 atoms): 262 s on 16 vCPUs (AMD EPYC).", "HSE06 single point in VASP (24 atoms): 498 s on 32 vCPUs (Intel Xeon).", "dielectric-dependent hybrid single point in VASP (24 atoms): 738 s on 32 vCPUs (AMD EPYC)."]}